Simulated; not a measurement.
{"material": "amorphous SiO₂/largely crystalline HfO₂ with an oxide layer of 50% B and 50% Zr", "family": "dipole layers between amorphous silica and largely crystalline hafnia", "design": {"dopant": "B", "codopant": "Zr", "share": 50}, "added_cations_1e14_per_cm2": {"B": 3.63, "Zr": 3.63}, "method": "Learned potentials made this structure. NEP89 quenched the two films, and PET-MAD relaxed them, and then, with every mass set to 25 u, melted the middle of the stack at 5000 K, held it at 3200 K for 4.5 ps, cooled it to 1400 K in 9 ps and then to 100 K, and relaxed it. r²SCAN at 500 eV (PAW, Γ point, dipole correction) then relaxed it for up to 12 steps, towards 0.12 eV/Å. Atoms tagged 0 stayed where the potentials put them, and those tagged 2 moved as one body. The undoped stacks' and crystalline oxides' values were calculated beforehand in the DFT code, with the same PAW files. A threshold shift is the vacuum step of a blank, which is the same stack with a layer of HfO₂, less this stack's.", "check_against_measurements": "This method missed its check: for six elements, differences between mean shifts were 0.32 V off, where 0.25 was allowed and predicting no change gives 0.44. That supports a large change's direction, and not its size. The other quantities are unchecked. No measured shift was compared for B. No measured shift was compared for Zr.", "limits": "There is no silicon channel, gate metal or fixed charge, and the layer was put at the interface by hand. The potentials have no explicit long-range electrostatics. PET-MAD's energies favour large dipoles more than r²SCAN's do, so it probably exaggerates differences between layers. The slab's free faces can set its gap. The melt's height is fixed by an assumed volume for each oxide, which the added thickness mostly repeats.", "note": "This is one small glass. Its step scatters from glass to glass by 0.6 to 1.2 V, depending on the layer, so only the mean of many is a prediction. A state's shares are as the DFT code divides it among the atoms, and another division would give other shares.", "zero_of_the_shifts": "The blank only adds HfO₂ to HfO₂, which should shift nothing, yet its vacuum step lies 0.26 ± 0.05 V from that of the stack with no layer, for an unknown cause. So the zero of these shifts is unsure by about that much, and those from the blank were mostly more negative than the measured ones. This layer's mean shift is negative from the blank and positive from the stack with no layer, so the calculation doesn't show which way it moves a threshold.", "threshold_shift_of_all_cells_V": {"mean": -0.126, "standard_error": 0.064, "cells": 127, "mean_from_the_stack_with_no_layer": 0.138}, "r2SCAN": {"vacuum_step_hafnia_less_silica_eV": -1.694, "slab_gap_eV": 4.183, "highest_filled_state_shares": {"O": 0.95, "Si": 0.0, "Hf": 0.01, "Zr": 0.01, "B": 0.02}, "lowest_empty_state_shares": {"O": 0.4, "Si": 0.0, "Hf": 0.59, "Zr": 0.01, "B": 0.0}, "threshold_shift_V": 0.92, "largest_force_left_eV_per_angstrom": 0.37, "dopants": {"B": {"effective_coordination_number": 2.98, "oxygen_bond_angstrom": 1.375, "share_of_its_oxygens_on_Si": 0.64, "share_of_its_oxygens_on_Hf": 0.0}, "Zr": {"effective_coordination_number": 4.36, "oxygen_bond_angstrom": 2.018, "share_of_its_oxygens_on_Si": 0.35, "share_of_its_oxygens_on_Hf": 0.41}}, "Si_O_Si_bridges": 41, "oxygens_on_one_Si": 14, "O_O_bonds": 0}, "structure_from_the_learned_potentials": {"cell_angstrom": [10.5, 10.5, 29.0], "elements": "O O O O O O Si O O O O Si O Si O O O O O O Si Si O O O Si O O Si Si O O Si O O O Si Si O O O Si O Si O Si O O O O O Si Si Si O O Si Si O Si O Si O Si O O O Si O O O Si O O O Hf O O O Hf Hf Hf O O O Hf Hf O O O O O O O O O O O Hf O O Hf O Hf O Hf O O Hf Hf O O Hf O O Hf Hf Hf O O O O O Hf Hf Hf O O O O O O Hf O O O Hf Hf O O Hf Hf O O Zr O O O O Zr O O B B O B O O O O B Zr O Zr O O", "tags": "1000110101101101010001000110101111010011010010111001100011011011001000101211222212112122121222211111122121122121211221122221211112122112111222121111111111111111111111", "positions_angstrom": [[9.134, 3.139, 15.288], [0.661, 9.747, 8.265], [6.392, 0.08, 6.001], [7.056, 6.276, 7.89], [7.214, 0.049, 13.142], [6.618, 4.299, 9.808], [3.548, 4.322, 8.512], [1.194, 0.579, 13.168], [1.014, 5.761, 5.642], [9.816, 9.719, 11.7], [4.663, 7.09, 13.743], [2.032, 4.522, 5.941], [2.747, 8.079, 9.154], [6.47, 8.857, 9.931], [0.21, 8.219, 6.147], [8.979, 2.459, 9.652], [8.786, 9.761, 6.99], [3.67, 5.58, 9.519], [6.623, 9.384, 8.415], [3.448, 2.837, 9.16], [7.683, 5.137, 8.821], [3.194, 6.736, 13.112], [4.848, 4.446, 7.543], [6.923, 8.059, 6.065], [3.56, 4.6, 5.29], [10.262, 5.956, 9.6], [9.872, 3.426, 12.195], [0.083, 6.417, 8.054], [1.969, 9.518, 9.285], [8.781, 2.547, 8.015], [7.948, 8.386, 10.404], [0.336, 4.434, 10.0], [8.859, 6.788, 14.09], [2.775, 5.208, 13.481], [0.452, 0.403, 5.887], [0.563, 1.617, 10.826], [10.4, 6.648, 6.444], [6.131, 1.59, 6.568], [8.675, 5.798, 9.87], [5.836, 8.592, 15.131], [1.228, 3.154, 5.492], [10.189, 2.999, 10.652], [7.602, 1.926, 7.127], [0.953, 1.858, 6.454], [10.495, 7.31, 10.522], [5.069, 4.354, 5.936], [7.163, 4.58, 12.388], [5.287, 7.718, 9.994], [6.972, 2.074, 11.343], [2.431, 1.623, 7.063], [10.278, 2.245, 7.508], [0.662, 0.2, 11.692], [6.314, 0.72, 11.972], [3.51, 1.493, 8.255], [5.62, 2.829, 5.616], [5.017, 1.381, 7.721], [3.079, 4.079, 14.626], [6.44, 3.62, 11.285], [8.871, 6.285, 5.957], [3.761, 7.125, 10.024], [1.638, 9.725, 10.843], [7.275, 6.494, 6.299], [3.624, 0.621, 16.133], [9.312, 8.211, 11.284], [2.263, 4.556, 7.553], [8.531, 4.134, 7.883], [6.003, 10.111, 10.846], [10.399, 9.663, 6.82], [6.222, 5.468, 5.544], [3.064, 0.186, 9.064], [8.866, 7.359, 12.58], [7.186, 9.444, 6.88], [7.426, 1.487, 20.055], [3.961, 10.292, 23.698], [4.13, 4.021, 19.238], [9.227, 8.195, 19.511], [9.198, 2.645, 21.697], [7.458, 7.851, 23.653], [7.464, 10.294, 23.701], [5.709, 3.892, 23.281], [5.778, 2.877, 19.558], [7.46, 1.234, 22.176], [7.41, 0.635, 16.148], [4.055, 1.57, 19.998], [3.959, 2.599, 23.648], [9.184, 2.94, 19.635], [3.964, 6.479, 22.175], [9.211, 0.115, 21.887], [9.215, 6.766, 18.106], [3.958, 5.042, 23.706], [9.093, 9.602, 17.976], [2.204, 2.638, 21.695], [0.464, 5.038, 23.71], [9.206, 7.892, 21.695], [5.713, 0.116, 21.883], [7.414, 6.76, 20.012], [5.78, 1.571, 18.01], [4.896, 3.503, 11.852], [2.232, 2.782, 19.528], [6.583, 3.929, 17.495], [9.267, 4.306, 18.052], [5.713, 9.144, 23.273], [5.706, 2.642, 21.692], [3.752, 5.418, 17.829], [7.459, 5.043, 23.71], [7.549, 5.5, 18.407], [5.651, 6.474, 18.053], [0.454, 2.596, 23.651], [9.208, 3.893, 23.285], [5.639, 8.025, 19.464], [5.712, 5.363, 21.891], [3.706, 9.234, 19.246], [7.461, 6.482, 22.18], [3.952, 6.77, 20.032], [3.866, 2.838, 13.924], [2.214, 9.141, 23.273], [0.464, 6.476, 22.178], [4.119, 0.358, 18.013], [3.614, 8.027, 15.674], [2.22, 7.888, 21.688], [7.453, 2.6, 23.653], [3.968, 7.849, 23.646], [9.212, 5.366, 21.898], [2.231, 7.974, 19.609], [3.96, 1.23, 22.173], [0.429, 5.401, 18.508], [8.964, 1.675, 18.063], [7.432, 9.21, 19.833], [0.321, 1.524, 19.967], [0.469, 7.847, 23.645], [0.641, 9.22, 19.312], [2.212, 5.36, 21.888], [9.212, 9.145, 23.278], [0.44, 6.74, 20.068], [0.424, 1.001, 16.28], [0.462, 10.288, 23.704], [7.403, 0.174, 18.4], [0.183, 0.443, 18.15], [4.906, 1.225, 12.636], [2.209, 0.112, 21.884], [0.46, 1.228, 22.178], [2.21, 3.892, 23.281], [0.464, 4.022, 19.965], [5.713, 7.891, 21.688], [7.437, 9.615, 14.854], [10.161, 5.841, 14.342], [3.754, 4.727, 15.945], [2.12, 7.728, 13.825], [3.23, 7.03, 11.547], [7.415, 2.714, 16.115], [8.708, 8.1, 15.02], [2.189, 1.182, 18.316], [4.56, 2.542, 12.787], [2.4, 8.33, 15.032], [7.597, 5.758, 14.382], [7.083, 4.637, 13.759], [5.771, 9.486, 17.977], [1.989, 4.16, 17.992], [2.143, 6.692, 18.012], [1.609, 9.275, 15.526], [4.73, 7.881, 14.866], [1.897, 0.734, 15.101], [7.437, 4.102, 19.908], [10.385, 3.911, 14.055], [1.642, 3.308, 14.876], [6.599, 3.591, 14.507]]}, "structure_after_r2SCAN": {"cell_angstrom": [10.5, 10.5, 29.0], "elements": "O O O O O O Si O O O O Si O Si O O O O O O Si Si O O O Si O O Si Si O O Si O O O Si Si O O O Si O Si O Si O O O O O Si Si Si O O Si Si O Si O Si O Si O O O Si O O O Si O O O Hf O O O Hf Hf Hf O O O Hf Hf O O O O O O O O O O O Hf O O Hf O Hf O Hf O O Hf Hf O O Hf O O Hf Hf Hf O O O O O Hf Hf Hf O O O O O O Hf O O O Hf Hf O O Hf Hf O O Zr O O O O Zr O O B B O B O O O O B Zr O Zr O O", "tags": "1000110101101101010001000110101111010011010010111001100011011011001000101211222212112122121222211111122121122121211221122221211112122112111222121111111111111111111111", "positions_angstrom": [[8.466, 3.26, 14.814], [0.661, 9.747, 8.265], [6.392, 0.08, 6.001], [7.056, 6.276, 7.89], [7.004, 0.141, 13.174], [6.584, 4.313, 9.741], [3.548, 4.322, 8.512], [0.836, 0.552, 12.982], [1.014, 5.761, 5.642], [9.647, 9.775, 11.385], [4.218, 7.099, 13.794], [2.032, 4.522, 5.941], [2.705, 8.071, 9.058], [6.39, 8.899, 9.94], [0.21, 8.219, 6.147], [8.914, 2.442, 9.634], [8.786, 9.761, 6.99], [3.655, 5.584, 9.524], [6.623, 9.384, 8.415], [3.448, 2.837, 9.16], [7.683, 5.137, 8.821], [2.798, 6.84, 13.012], [4.848, 4.446, 7.543], [6.923, 8.059, 6.065], [3.56, 4.6, 5.29], [10.252, 5.957, 9.577], [9.705, 3.524, 12.023], [0.083, 6.417, 8.054], [1.969, 9.514, 9.245], [8.781, 2.547, 8.015], [7.787, 8.273, 10.469], [0.356, 4.438, 9.915], [8.63, 7.079, 14.11], [2.171, 5.338, 13.212], [0.452, 0.403, 5.887], [0.537, 1.666, 10.688], [10.4, 6.648, 6.444], [6.131, 1.59, 6.568], [8.679, 5.756, 9.888], [5.525, 8.687, 15.024], [1.228, 3.154, 5.492], [10.153, 3.038, 10.551], [7.602, 1.926, 7.127], [0.953, 1.858, 6.454], [10.443, 7.333, 10.462], [5.069, 4.354, 5.936], [7.091, 4.768, 12.271], [5.184, 7.79, 10.003], [6.903, 2.184, 11.399], [2.431, 1.623, 7.063], [10.278, 2.245, 7.508], [0.493, 0.21, 11.46], [6.182, 0.829, 11.964], [3.51, 1.493, 8.255], [5.62, 2.829, 5.616], [5.017, 1.381, 7.721], [2.479, 4.116, 14.274], [6.37, 3.716, 11.238], [8.871, 6.285, 5.957], [3.687, 7.144, 9.99], [1.578, 9.726, 10.788], [7.275, 6.494, 6.299], [2.616, 1.035, 15.686], [9.233, 8.204, 11.211], [2.263, 4.556, 7.553], [8.531, 4.134, 7.883], [5.97, 10.208, 10.81], [10.399, 9.663, 6.82], [6.222, 5.468, 5.544], [3.064, 0.186, 9.064], [9.04, 7.392, 12.59], [7.186, 9.444, 6.88], [6.134, 1.932, 19.472], [2.606, 10.698, 23.083], [2.764, 4.391, 18.752], [7.836, 8.506, 18.897], [7.843, 3.052, 21.081], [6.103, 8.258, 23.037], [6.109, 10.701, 23.086], [4.354, 4.299, 22.665], [4.484, 3.318, 18.954], [6.105, 1.641, 21.56], [6.225, 1.185, 15.764], [2.582, 1.948, 19.39], [2.604, 3.005, 23.032], [7.884, 3.349, 19.066], [2.609, 6.885, 21.56], [7.856, 0.521, 21.272], [7.849, 7.062, 17.489], [2.603, 5.448, 23.091], [7.63, 9.868, 17.255], [0.849, 3.045, 21.08], [-0.891, 5.445, 23.095], [7.851, 8.299, 21.08], [4.358, 0.522, 21.268], [6.098, 7.17, 19.402], [4.396, 1.851, 17.629], [4.8, 3.658, 11.704], [0.854, 3.132, 18.876], [5.322, 4.099, 17.14], [7.873, 4.563, 17.265], [4.358, 9.55, 22.658], [4.352, 3.049, 21.077], [2.462, 5.775, 17.359], [6.104, 5.45, 23.095], [6.194, 5.833, 17.819], [4.362, 6.774, 17.535], [-0.901, 3.003, 23.036], [7.853, 4.3, 22.67], [4.307, 8.376, 18.904], [4.357, 5.77, 21.276], [2.34, 9.576, 18.769], [6.106, 6.888, 21.565], [2.585, 7.111, 19.4], [3.465, 3.058, 13.582], [0.86, 9.547, 22.658], [-0.89, 6.882, 21.563], [2.802, 0.691, 17.575], [3.182, 8.357, 15.524], [0.865, 8.294, 21.073], [6.098, 3.007, 23.038], [2.613, 8.256, 23.031], [7.857, 5.773, 21.283], [0.854, 8.303, 18.991], [2.606, 1.636, 21.558], [-0.908, 5.782, 17.705], [7.763, 1.994, 17.57], [6.14, 9.62, 19.304], [-0.929, 1.926, 19.395], [-0.886, 8.253, 23.03], [-0.776, 9.558, 18.718], [0.857, 5.767, 21.273], [7.857, 9.552, 22.663], [-0.917, 7.084, 19.4], [-1.04, 0.689, 15.639], [-0.893, 10.694, 23.089], [6.021, 0.581, 17.876], [-1.144, 0.708, 17.579], [4.745, 1.402, 12.526], [0.854, 0.519, 21.269], [-0.895, 1.635, 21.562], [0.855, 4.299, 22.666], [-0.903, 4.453, 19.228], [4.358, 8.298, 21.073], [7.106, 9.907, 14.993], [9.698, 6.001, 14.766], [2.886, 4.839, 15.663], [1.74, 7.888, 13.673], [3.038, 7.14, 11.472], [6.706, 3.153, 15.802], [8.451, 8.445, 14.901], [0.779, 1.541, 17.517], [4.335, 2.711, 12.597], [1.954, 8.541, 14.87], [7.22, 6.222, 14.133], [6.707, 5.086, 13.558], [4.431, 9.832, 17.5], [0.678, 4.495, 17.326], [0.813, 7.04, 17.386], [1.034, 9.362, 15.405], [4.349, 8.05, 14.795], [0.845, 0.834, 14.905], [6.185, 4.549, 19.412], [9.849, 4.156, 13.877], [1.054, 3.281, 14.489], [5.941, 4.243, 14.319]]}, "run_times": ["melt and quench of 2 cells with the learned potential PET-MAD, 64 runs (166 atoms): 2,030 to 6,661 s each on 4 vCPUs (AMD EPYC, Intel Xeon).", "r²SCAN relaxation, 127 runs (166 atoms): 93 to 760 s each on 16 vCPUs (AMD EPYC, Intel Xeon).", "HSE06 single point, 4 runs (166 atoms): 392 to 608 s each on 16 vCPUs (AMD EPYC)."]}